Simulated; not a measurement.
{"material": "amorphous SiO₂/largely crystalline HfO₂ with an oxide layer of 75% Te and 25% Ga", "family": "dipole layers between amorphous silica and largely crystalline hafnia", "design": {"dopant": "Ga", "codopant": "Te", "share": 75}, "added_cations_1e14_per_cm2": {"Ga": 1.81, "Te": 5.44}, "method": "Learned potentials made this structure. NEP89 quenched the two films, and PET-MAD relaxed them, and then, with every mass set to 25 u, melted the middle of the stack at 5000 K, held it at 3200 K for 4.5 ps, cooled it to 1400 K in 9 ps and then to 100 K, and relaxed it. r²SCAN at 500 eV (PAW, Γ point, dipole correction) then relaxed it for up to 12 steps, towards 0.12 eV/Å. Atoms tagged 0 stayed where the potentials put them, and those tagged 2 moved as one body. The undoped stacks' and crystalline oxides' values were calculated beforehand in the DFT code, with the same PAW files. A threshold shift is the vacuum step of a blank, which is the same stack with a layer of HfO₂, less this stack's.", "check_against_measurements": "This method missed its check: for six elements, differences between mean shifts were 0.32 V off, where 0.25 was allowed and predicting no change gives 0.44. That supports a large change's direction, and not its size. The other quantities are unchecked. No measured shift was compared for Ga. No measured shift was compared for Te.", "limits": "There is no silicon channel, gate metal or fixed charge, and the layer was put at the interface by hand. The potentials have no explicit long-range electrostatics. PET-MAD's energies favour large dipoles more than r²SCAN's do, so it probably exaggerates differences between layers. The slab's free faces can set its gap. The melt's height is fixed by an assumed volume for each oxide, which the added thickness mostly repeats.", "note": "This is one small glass. Its step scatters from glass to glass by 0.6 to 1.2 V, depending on the layer, so only the mean of many is a prediction. A state's shares are as the DFT code divides it among the atoms, and another division would give other shares.", "zero_of_the_shifts": "The blank only adds HfO₂ to HfO₂, which should shift nothing, yet its vacuum step lies 0.26 ± 0.05 V from that of the stack with no layer, for an unknown cause. So the zero of these shifts is unsure by about that much, and those from the blank were mostly more negative than the measured ones.", "threshold_shift_of_all_cells_V": {"mean": -0.64, "standard_error": 0.068, "cells": 127, "mean_from_the_stack_with_no_layer": -0.374}, "r2SCAN": {"vacuum_step_hafnia_less_silica_eV": -0.362, "slab_gap_eV": 3.162, "highest_filled_state_shares": {"O": 0.93, "Si": 0.0, "Hf": 0.06, "Te": 0.01, "Ga": 0.0}, "lowest_empty_state_shares": {"O": 0.44, "Si": 0.0, "Hf": 0.04, "Te": 0.51, "Ga": 0.01}, "threshold_shift_V": -1.637, "largest_force_left_eV_per_angstrom": 0.119, "dopants": {"Ga": {"effective_coordination_number": 4.16, "oxygen_bond_angstrom": 1.863, "share_of_its_oxygens_on_Si": 0.11, "share_of_its_oxygens_on_Hf": 0.67}, "Te": {"effective_coordination_number": 3.33, "oxygen_bond_angstrom": 1.92, "share_of_its_oxygens_on_Si": 0.28, "share_of_its_oxygens_on_Hf": 0.39}}, "Si_O_Si_bridges": 43, "oxygens_on_one_Si": 10, "O_O_bonds": 0}, "HSE06_on_that_structure": {"vacuum_step_hafnia_less_silica_eV": -0.339, "slab_gap_eV": 4.158}, "structure_from_the_learned_potentials": {"cell_angstrom": [10.5, 10.5, 30.0], "elements": "O O O O Si O O Si O O O Si O O Si O O Si O O O O O O O O O O Si O Si O Si O O Si O Si O O O O Si O Si O O Si O O Si Si Si O O Si O O O O O Si Si O Si Si O Si Si Si O O O O O O O O O O O Hf Hf O Hf Hf O O O O O O O O O O O O O Hf O Hf O Hf O O O Hf O O O O Hf O O O O O Hf O Hf O Hf Hf Hf Hf Hf Hf Hf Hf O O O Hf Hf O O Hf O O O Hf O Hf O O Te Ga Te O O O O O O O Te Te O O Te O Ga O O Te O", "tags": "10111101010011110011001101001001100010001001010101010111000000010100100111211111222121211122212122222212121112221111221211211111212212222222111211111111111111111111111", "positions_angstrom": [[1.22, 1.972, 10.005], [8.316, 8.392, 5.582], [4.352, 4.875, 12.428], [1.516, 0.47, 12.122], [1.428, 2.022, 11.62], [8.876, 4.801, 12.37], [6.318, 6.711, 5.403], [4.046, 3.3, 12.802], [1.421, 1.264, 5.657], [1.873, 0.053, 21.124], [6.534, 1.057, 6.082], [5.37, 5.598, 6.095], [4.187, 9.713, 10.414], [4.402, 5.234, 9.804], [8.619, 8.902, 11.665], [8.02, 2.341, 11.864], [9.181, 1.003, 5.723], [1.27, 0.757, 8.954], [5.432, 2.504, 12.385], [7.94, 9.992, 12.689], [0.269, 9.429, 5.858], [5.67, 9.144, 5.89], [8.193, 7.446, 12.28], [3.278, 7.485, 9.205], [2.613, 5.385, 7.698], [6.623, 5.568, 11.254], [7.86, 4.992, 8.259], [8.038, 2.604, 7.44], [5.002, 5.742, 11.237], [3.978, 0.631, 5.858], [2.709, 4.539, 6.314], [9.034, 6.19, 10.177], [3.583, 8.236, 10.622], [3.137, 3.019, 6.611], [5.168, 0.045, 8.155], [8.206, 8.943, 8.482], [1.156, 9.868, 9.759], [0.126, 0.5, 6.241], [1.202, 4.577, 5.722], [2.591, 0.856, 8.027], [2.733, 2.86, 11.97], [9.595, 8.329, 7.903], [6.825, 8.054, 6.164], [4.64, 7.308, 11.439], [2.78, 1.459, 6.526], [6.482, 0.6, 10.432], [8.992, 4.563, 5.92], [8.162, 6.017, 11.547], [10.44, 6.802, 5.929], [10.327, 1.161, 18.755], [10.389, 5.257, 6.402], [1.155, 9.582, 11.36], [3.793, 6.082, 8.539], [10.222, 9.03, 11.819], [9.399, 3.646, 10.042], [3.104, 10.479, 20.056], [3.939, 5.173, 5.426], [8.042, 10.459, 7.916], [7.034, 8.044, 7.793], [0.086, 0.824, 7.853], [4.993, 6.322, 7.495], [9.786, 8.22, 6.288], [7.77, 4.099, 6.91], [8.177, 8.969, 10.104], [9.235, 4.966, 9.129], [4.988, 0.404, 9.691], [6.305, 4.276, 6.251], [5.329, 0.082, 6.532], [9.249, 3.359, 11.647], [7.97, 1.132, 6.805], [10.423, 5.112, 8.037], [4.505, 1.927, 9.911], [5.066, 8.402, 18.86], [9.862, 0.146, 20.987], [5.798, 7.054, 24.543], [5.125, 5.203, 18.693], [4.786, 3.609, 20.888], [10.122, 3.544, 20.91], [7.196, 0.041, 20.706], [7.598, 5.616, 18.729], [8.561, 1.802, 22.78], [1.841, 8.799, 24.169], [4.427, 0.051, 23.07], [10.053, 8.875, 19.077], [9.675, 3.552, 23.07], [6.272, 5.244, 20.446], [5.839, 5.297, 22.587], [5.555, 10.303, 16.67], [10.324, 5.659, 18.686], [7.392, 1.299, 18.412], [8.24, 7.048, 24.595], [2.988, 0.05, 24.594], [3.312, 5.301, 22.781], [1.25, 3.151, 18.513], [0.548, 7.052, 24.541], [4.548, 10.41, 20.822], [5.798, 3.55, 24.544], [0.59, 8.798, 22.584], [2.989, 3.55, 24.597], [1.84, 5.3, 24.169], [8.24, 0.05, 24.593], [7.093, 8.799, 24.17], [3.899, 2.931, 17.092], [1.841, 1.798, 24.169], [4.706, 7.002, 20.91], [0.589, 5.301, 22.583], [2.156, 3.462, 20.809], [5.823, 1.674, 17.148], [7.297, 7.12, 20.695], [3.312, 1.802, 22.78], [8.563, 8.8, 22.78], [8.56, 5.301, 22.779], [8.822, 7.175, 19.235], [5.129, 2.06, 18.968], [9.417, 2.406, 16.79], [9.952, 7.015, 20.922], [8.239, 3.552, 24.597], [5.839, 1.792, 22.587], [3.481, 7.067, 19.224], [0.588, 1.791, 22.585], [3.487, 3.388, 19.16], [8.664, 4.963, 16.161], [7.091, 1.798, 24.171], [6.138, 8.751, 20.514], [6.466, 5.385, 17.114], [0.969, 5.102, 20.431], [0.812, 1.912, 20.456], [8.738, 0.017, 19.287], [4.426, 3.551, 23.073], [6.34, 1.951, 20.514], [2.989, 7.05, 24.594], [5.84, 8.798, 22.587], [2.752, 1.344, 19.277], [9.677, 0.051, 23.068], [7.092, 5.3, 24.171], [3.312, 8.8, 22.78], [0.548, 3.552, 24.539], [4.427, 7.052, 23.07], [5.799, 0.051, 24.543], [0.548, 0.05, 24.541], [4.779, 5.216, 15.843], [0.869, 8.762, 20.562], [9.274, 7.353, 17.042], [9.677, 7.051, 23.068], [3.224, 7.296, 17.151], [6.285, 7.246, 16.464], [0.836, 1.959, 17.093], [3.072, 3.867, 15.694], [3.802, 6.8, 15.444], [7.326, 1.266, 15.191], [9.886, 0.601, 14.537], [2.398, 5.598, 15.09], [7.549, 8.854, 18.701], [2.268, 8.421, 11.562], [7.353, 3.58, 20.549], [3.861, 2.981, 14.328], [8.437, 3.03, 15.309], [8.327, 10.187, 14.603], [2.627, 9.085, 19.328], [6.801, 3.39, 16.319], [6.344, 2.497, 10.72], [1.224, 3.405, 15.861], [6.115, 8.774, 17.41], [2.596, 5.243, 19.046], [0.125, 2.775, 12.24], [10.306, 5.844, 16.757], [1.92, 7.027, 20.58]]}, "structure_after_r2SCAN": {"cell_angstrom": [10.5, 10.5, 30.0], "elements": "O O O O Si O O Si O O O Si O O Si O O Si O O O O O O O O O O Si O Si O Si O O Si O Si O O O O Si O Si O O Si O O Si Si Si O O Si O O O O O Si Si O Si Si O Si Si Si O O O O O O O O O O O Hf Hf O Hf Hf O O O O O O O O O O O O O Hf O Hf O Hf O O O Hf O O O O Hf O O O O O Hf O Hf O Hf Hf Hf Hf Hf Hf Hf Hf O O O Hf Hf O O Hf O O O Hf O Hf O O Te Ga Te O O O O O O O Te Te O O Te O Ga O O Te O", "tags": "10111101010011110011001101001001100010001001010101010111000000010100100111211111222121211122212122222212121112221111221211211111212212222222111211111111111111111111111", "positions_angstrom": [[1.199, 1.964, 10.008], [8.316, 8.392, 5.582], [4.38, 4.8, 12.41], [1.481, 0.452, 12.12], [1.4, 2.004, 11.624], [8.853, 4.779, 12.356], [6.318, 6.711, 5.403], [4.029, 3.237, 12.805], [1.421, 1.264, 5.657], [1.815, -0.119, 21.179], [6.534, 1.057, 6.082], [5.37, 5.598, 6.095], [4.21, 9.671, 10.412], [4.396, 5.22, 9.794], [8.605, 8.885, 11.664], [7.993, 2.323, 11.828], [9.181, 1.003, 5.723], [1.27, 0.757, 8.954], [5.394, 2.406, 12.382], [7.936, 9.966, 12.683], [0.269, 9.429, 5.858], [5.67, 9.144, 5.89], [8.187, 7.425, 12.283], [3.279, 7.476, 9.209], [2.613, 5.385, 7.698], [6.619, 5.566, 11.231], [7.86, 4.992, 8.259], [8.038, 2.604, 7.44], [4.996, 5.708, 11.234], [3.978, 0.631, 5.858], [2.709, 4.539, 6.314], [9.037, 6.189, 10.174], [3.58, 8.21, 10.637], [3.137, 3.019, 6.611], [5.168, 0.045, 8.155], [8.206, 8.943, 8.482], [1.171, 9.865, 9.749], [0.126, 0.5, 6.241], [1.202, 4.577, 5.722], [2.591, 0.856, 8.027], [2.705, 2.846, 11.962], [9.595, 8.329, 7.903], [6.825, 8.054, 6.164], [4.61, 7.263, 11.461], [2.78, 1.459, 6.526], [6.479, 0.593, 10.418], [8.992, 4.563, 5.92], [8.157, 6.005, 11.538], [10.44, 6.802, 5.929], [10.28, 0.987, 18.77], [10.389, 5.257, 6.402], [1.142, 9.563, 11.349], [3.793, 6.082, 8.539], [10.21, 8.988, 11.767], [9.396, 3.642, 10.033], [3.033, 10.3, 20.101], [3.939, 5.173, 5.426], [8.042, 10.459, 7.916], [7.034, 8.044, 7.793], [0.086, 0.824, 7.853], [4.993, 6.322, 7.495], [9.786, 8.22, 6.288], [7.77, 4.099, 6.91], [8.156, 8.955, 10.1], [9.235, 4.966, 9.129], [4.983, 0.381, 9.697], [6.305, 4.276, 6.251], [5.329, 0.082, 6.532], [9.222, 3.342, 11.635], [7.97, 1.132, 6.805], [10.423, 5.112, 8.037], [4.476, 1.892, 9.921], [5.0, 8.216, 18.9], [9.801, -0.024, 21.018], [5.732, 6.876, 24.588], [5.057, 5.031, 18.74], [4.728, 3.427, 20.927], [10.07, 3.362, 20.945], [7.129, -0.119, 20.726], [7.524, 5.448, 18.772], [8.495, 1.625, 22.826], [1.775, 8.622, 24.214], [4.361, -0.127, 23.115], [9.987, 8.699, 19.121], [9.609, 3.375, 23.115], [6.204, 5.082, 20.501], [5.773, 5.12, 22.632], [5.509, 10.13, 16.695], [10.249, 5.466, 18.746], [7.363, 1.106, 18.383], [8.174, 6.871, 24.641], [2.922, -0.127, 24.639], [3.246, 5.123, 22.827], [1.204, 2.971, 18.518], [0.482, 6.875, 24.586], [4.476, 10.223, 20.863], [5.732, 3.372, 24.59], [0.524, 8.621, 22.63], [2.923, 3.372, 24.642], [1.774, 5.122, 24.214], [8.174, -0.128, 24.639], [7.027, 8.622, 24.216], [3.835, 2.751, 17.112], [1.775, 1.62, 24.215], [4.642, 6.817, 20.953], [0.523, 5.123, 22.628], [2.097, 3.269, 20.841], [5.79, 1.489, 17.192], [7.232, 6.962, 20.736], [3.246, 1.624, 22.826], [8.497, 8.622, 22.826], [8.494, 5.124, 22.824], [8.755, 7.004, 19.284], [5.098, 1.889, 19.002], [9.382, 2.199, 16.772], [9.885, 6.859, 20.963], [8.173, 3.374, 24.642], [5.773, 1.615, 22.633], [3.408, 6.888, 19.285], [0.522, 1.614, 22.63], [3.431, 3.207, 19.186], [8.633, 4.786, 16.233], [7.025, 1.621, 24.217], [6.072, 8.592, 20.559], [6.384, 5.226, 17.173], [0.918, 4.916, 20.491], [0.75, 1.73, 20.502], [8.687, -0.154, 19.314], [4.36, 3.374, 23.119], [6.27, 1.799, 20.586], [2.923, 6.872, 24.64], [5.774, 8.62, 22.632], [2.698, 1.161, 19.312], [9.611, -0.126, 23.113], [7.026, 5.122, 24.217], [3.246, 8.623, 22.825], [0.482, 3.375, 24.584], [4.361, 6.875, 23.116], [5.733, -0.126, 24.588], [0.482, -0.127, 24.586], [4.688, 5.066, 15.899], [0.801, 8.586, 20.612], [9.257, 7.174, 17.088], [9.611, 6.873, 23.113], [3.12, 7.091, 17.202], [6.241, 7.072, 16.521], [0.796, 1.77, 17.124], [3.006, 3.695, 15.726], [3.703, 6.629, 15.504], [7.327, 1.122, 15.176], [9.862, 0.013, 14.761], [2.324, 5.435, 15.11], [7.488, 8.687, 18.733], [2.264, 8.413, 11.563], [7.29, 3.419, 20.609], [3.826, 2.899, 14.319], [8.382, 2.914, 15.373], [8.164, 9.951, 14.647], [2.556, 8.906, 19.38], [6.747, 3.229, 16.356], [6.309, 2.468, 10.733], [1.174, 3.203, 15.872], [6.053, 8.604, 17.459], [2.53, 5.059, 19.104], [0.086, 2.743, 12.242], [10.276, 5.669, 16.839], [1.855, 6.851, 20.635]]}, "run_times": ["melt and quench of 2 cells with the learned potential PET-MAD, 64 runs (167 atoms): 2,304 to 5,700 s each on 4 vCPUs (AMD EPYC, Intel Xeon).", "r²SCAN relaxation, 128 runs (167 atoms): 124 to 1,288 s each on 16 vCPUs (AMD EPYC, Intel Xeon).", "HSE06 single point, 3 runs (167 atoms): 437 to 602 s each on 16 vCPUs (AMD EPYC)."]}